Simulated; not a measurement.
{"formula": "C4H10CuIN2", "space_group": "C2/m", "property": "band gap under pressure", "method": {"name": "r²SCAN+rVV10, from cells of slightly less and more volume with the shape and atoms relaxed, at 0 K", "program": "dft", "known_error": "In our tests of r²SCAN on nine mostly stiff crystals without moments, the gap's dE/d ln V was on average 1.0 eV from the measured one and its dE/dP 7 meV per GPa, though a soft crystal's error per GPa can be many times that."}, "notes": ["Its molecules, chains or layers are only weakly bound to one another, so the modulus, and any slope per GPa, is rough.", "The slopes leave out spin–orbit coupling, which can change them.", "The remaining notes are on the crystal's structure and ground state.", "r²SCAN binds monovalent Cu in halides too weakly against divalent Cu and the metal, by 0.3 to 0.5 eV for each Cu atom in our tests against measurement. So it makes the real CuCl, CuBr and CuI unstable, and halides with less Cu too stable.", "r²SCAN+rVV10 puts Cu's and Ag's filled d levels too high, so such a compound's gap is typically 0.6 to 1.1 eV too narrow, and can close."], "caution": "Some of these results are doubtful; see the notes after them.", "structure": {"cell": {"a": 9.964, "b": 12.079, "c": 6.693, "beta": 120.22}, "sites": [["N", "8j", 0.1731, 0.1405, 0.4323], ["H", "8j", 0.028, 0.2346, 0.7681], ["H", "8j", 0.1003, 0.419, 0.3502], ["H", "8j", 0.1208, 0.25, 0.1645], ["H", "8j", 0.1302, 0.3448, 0.5964], ["H", "8j", 0.1481, 0.1277, 0.5612], ["Cu", "4i", 0.0873, 0, 0.2197], ["C", "8j", 0.0977, 0.2432, 0.3075], ["C", "8j", 0.157, 0.3465, 0.4568], ["I", "4i", 0.2163, 0, 0.9607]], "relaxed_in": "r²SCAN+rVV10", "starting_structure": "a measured one from the Crystallography Open Database"}, "values": {"gap_slope_with_pressure_meV_per_GPa": 110, "gap_slope_with_log_volume_eV": -1.47, "least_direct_gap_slope_with_log_volume_eV": -1.47, "hydrostatic_bulk_modulus_GPa": 13.3}, "ground_state": {"method": "r²SCAN+rVV10", "program": "dft", "energy_above_hull_meV_per_atom": 132, "band_gap_eV": 2.41, "band_gap_with_spin_orbit_eV": 2.4, "magnetic_order": "none"}, "notes_on_the_results": {"notes": ["With 2% less and more volume (steps of 0.02 in ln V), and the shape and atoms relaxed, the pressure changes by +0.28 and −0.25 GPa, which is a bulk modulus of 13.3 GPa. Each 1% of volume changes a by 0.71%, b by 0.10% and c by 0.40%, and the angles too.", "The r²SCAN+rVV10 gap changes by +32 meV when squeezed and by −27 meV when stretched, so dE/d ln V is −1.47 eV and dE/dP is 110.3 meV per GPa.", "The gap stays direct, so the least direct gap has nearly the same slope.", "Its elastic constants didn't settle whether the structure is mechanically stable, and these results are for it with its symmetry kept.", "The remaining notes are on the crystal's structure and ground state.", "Its volume ends 6% smaller than in the measured structure from which it began. The calculation leaves out thermal and zero-point expansion."]}, "run_times": {"this_property": ["r²SCAN+rVV10 relaxation in a fixed cell, 7 runs (36 atoms, 120 k-points): from 13 s (1 step) to 39 s (6 steps) on 16 vCPUs (AMD EPYC), summing to 3.1 min.", "r²SCAN+rVV10 single point with band energies, 3 runs (36 atoms, 36 k-points, bands at 48 k-points): 10 to 11 s each on 16 vCPUs (AMD EPYC), summing to 31 s.", "Together these used 57 vCPU-minutes."]}}